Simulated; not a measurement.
{"material": "ZrO2 with Y on 3.12% of the cation sites, Ga on 3.12% of the cation sites and compensating vacancies on 1.56% of the O sites, stress-free", "series": ["ZrO2 with 1 X on cation sites, 1 Ga on cation sites and 1 anion vacancy, in a cell of 32 formula units, stress-free: the element X changes", "ZrO2 with 1 Y on cation sites, 1 X on cation sites and 1 anion vacancy, in a cell of 32 formula units, stress-free: the element X changes", "Fluorite oxides with 1 Y on cation sites, 1 Ga on cation sites and 1 anion vacancy, in a cell of 32 formula units, stress-free: the host changes", "ZrO2 with n Y on cation sites, n Ga on cation sites and n anion vacancies, in a cell of 32 formula units, stress-free: the number n changes"], "method": "Plane-wave PAW DFT in our DFT code, with static nuclei, in a neutral periodic cell of 32 formula units, Zr30YGaO63. Structures were searched with the learned potential PET-MAD, which also proposed the steps, and relaxed on r²SCAN+rVV10's forces at the k-point (¼, ¼, ¼). Values in r²SCAN, PBEsol and LDA are each relaxed again in that functional, on its own lattice, and HSE06's are single points on the r²SCAN+rVV10 structures. Energies, gaps and charges are taken on four k-points that include Γ, after a search for lower electronic states, which also tries spin in the main method, and in the others if the gap is narrow. A gap is between the last filled and the first empty level there, a defect's included. The smooth cutoff is centred at 570 eV, or 510 eV in HSE06. The cell's edges are free and its angles held. The polar phase's long axis is a, its polar and spacer layers alternate along b, and its polar axis is c. Space groups are those of the pure oxides. The starting state was tested for a plateau by relaxing its atoms further, towards 0.001 eV/Å, and then its cell if they moved, and any fall of over 0.5 meV per formula unit was kept. The reversed states and any minimum on a route weren't tested so. The cations are in one fixed quasi-random arrangement. Coordinations are Hoppe's effective ones, with their weighted bond lengths. The dopants' and vacancies' sites aren't searched again in the reversed state, so it can differ in energy. Uniform reversal is a climbing elastic band on which the rows of anions along c are held in step, as is the ions' net shift along a and b. The atoms are otherwise free. A barrier is its top over the starting state. That top wasn't tested for a second unstable direction, so a lower way may lie beside it. The polarisation is half the charge that a reversal moves along c, by Berry phases. Those phases, and the images' and the reversed state's energies, are at (¼, ¼, ¼). The steepest slope is the field along c at which the band's own path would run downhill throughout. Nothing is relaxed in a field, so it only estimates the intrinsic coercive field. Real films switch by nuclei and moving walls, at lower fields. The free path holds no atoms, and its barrier depends on the cell's size. It was searched with PET-MAD, on which its way between the saddles rests. The other methods have only the saddle that is highest in the main one.", "known_errors": ["The checks against measurements give mean differences, for r²SCAN+rVV10 unless another method is named. Our marks were set beforehand. A value's is in brackets, and changes between compositions or stresses have to be within 50% of their size, with 80% going the right way.", "The polarisation by the tetragonal route, against spontaneous ones inferred from Y-doped HfO2 films: 12% off on 3 values (mark 20%). This met our marks.", "That polarisation, against √3 times the remanent one of (111) HfO2 films with Ce, Y or Zr: 2.1 times as large on 5 values (mark 20%); the changes are 46% off; 2 of 2 go the right way. This missed our marks. A remanent value counts only the part of a film that is polar and switches.", "The steepest slope of a uniform reversal's energy against its polarisation, on the route where it's least, against the coercive fields along c of (111) HfO2 films with Ce, Y or Zr: 7.7 times as large on 5 values (mark 50%). This missed our marks. Films switch by nuclei and moving walls.", "Barriers have no measured values. Other dopants weren't checked, nor the effects of vacancies or strain.", "VASP's r²SCAN+rVV10 differs by 4% on 22 barriers (of 74 meV per formula unit on average).", "In undoped crystals, on 24 barriers (of 106 meV per formula unit on average), the differences from the RPA are 5% for r²SCAN+rVV10, 7% for r²SCAN, 5% for PBEsol, 9% for LDA and 12% for HSE06.", "The free path is searched twice, the second time harder, and the lower sound one is kept. ", "Our DFT code warns that the Berry phases' mesh is coarse, but 2×2×4 k-points changed 15 polarisations by 0.3% at most.", "Another quasi-random arrangement of the dopants changed 48 uniform barriers by 11% on average, and 37 meV per formula unit at most."], "starting_state": {"r²SCAN+rVV10": {"a_b_c_A": [5.262, 5.068, 5.095], "volume_per_cation_site_A3": 33.97, "by_element": {"Y": {"coordination": 6.8, "bond_A": 2.266, "bader_charge_e": 2.25}, "Zr": {"coordination": 6.6, "bond_A": 2.143, "bader_charge_e": 2.69}, "Ga": {"coordination": 4.4, "bond_A": 1.936, "bader_charge_e": 1.99}, "O": {"coordination": 3.3, "bond_A": 2.138, "bader_charge_e": -1.35}}, "mean_anion_shifts_from_fluorite_A": {"tetragonal_along_a": 0.34, "polar_along_c": 0.259, "antipolar_along_c": 0.246}}, "gap_eV": {"r²SCAN+rVV10": 3.98, "HSE06": 5.09}}, "uniform_reversal": {"by the tetragonal structure": {"motion": "The threefold oxygens go back through their fluorite sites, and the same layers end polar.", "barrier_meV_per_formula_unit": {"r²SCAN+rVV10": 23.9, "r²SCAN": 23.7, "HSE06": 23.9}, "polarisation_uC_per_cm2": {"r²SCAN+rVV10": 42.0, "r²SCAN": 40.6, "PBEsol": 43.6, "LDA": 43.9}, "steepest_slope_as_a_field_there_and_back_MV_per_cm": {"r²SCAN+rVV10": [6.8, 5.6], "r²SCAN": [5.8, 4.0]}, "reversed_state's_energy_meV_per_formula_unit": {"r²SCAN+rVV10": 21.0, "r²SCAN": 20.2, "PBEsol": 20.3, "LDA": 20.1}, "no_field": "In PBEsol and LDA the band takes another way, or is too irregular for one.", "r²SCAN+rVV10": {"tetragonal_minimum": "yes", "anions'_mean_travel_against_the_cations_A": 0.454, "effective_charge_of_an_anion_over_that_travel_e": -1.99, "images": {"charge_switched_uC_per_cm2": [0.0, 6.1, 12.8, 21.1, 27.1, 34.9, 45.1, 53.9, 61.6, 68.0, 73.5, 79.1, 84.1], "energy_meV_per_formula_unit": [0.0, 3.6, 11.6, 16.8, 14.3, 5.6, -1.1, 4.2, 14.9, 22.2, 24.0, 22.4, 21.0], "largest_force_left_eV_per_A": 0.03}}, "top": {"r²SCAN+rVV10": {"a_b_c_A": [5.233, 5.093, 5.099], "volume_per_cation_site_A3": 33.97, "by_element": {"Y": {"coordination": 7.0, "bond_A": 2.295, "bader_charge_e": 2.26}, "Zr": {"coordination": 6.4, "bond_A": 2.137, "bader_charge_e": 2.69}, "Ga": {"coordination": 4.1, "bond_A": 1.907, "bader_charge_e": 1.98}, "O": {"coordination": 3.2, "bond_A": 2.133, "bader_charge_e": -1.35}}, "mean_anion_shifts_from_fluorite_A": {"tetragonal_along_a": 0.298, "polar_along_c": -0.132, "antipolar_along_c": -0.104}}, "gap_eV": {"r²SCAN+rVV10": 4.2, "HSE06": 5.31}}}, "with the layers changing roles": {"motion": "The spacer layers turn polar as the polar ones turn into spacers. Halfway is the Pbcn structure, or the tetragonal one where the antipolar shift vanishes.", "barrier_meV_per_formula_unit": {"r²SCAN+rVV10": 28.8, "r²SCAN": 27.9, "PBEsol": 29.3, "HSE06": 27.4}, "polarisation_uC_per_cm2": {"r²SCAN+rVV10": 47.4, "r²SCAN": 45.6, "PBEsol": 48.4, "LDA": 49.9}, "steepest_slope_as_a_field_there_and_back_MV_per_cm": {"r²SCAN+rVV10": [6.9, 5.6], "r²SCAN": [6.3, 4.8], "PBEsol": [6.5, 5.8], "LDA": [9.8, 7.6]}, "reversed_state's_energy_meV_per_formula_unit": {"r²SCAN+rVV10": 13.1, "r²SCAN": 12.5, "PBEsol": 13.3, "LDA": 15.6}, "antipolar_shift_near_halfway_A": {"r²SCAN+rVV10": 0.02, "r²SCAN": 0.02, "PBEsol": 0.02, "LDA": 0.01}, "r²SCAN+rVV10": {"anions'_mean_travel_against_the_cations_A": 0.517, "effective_charge_of_an_anion_over_that_travel_e": -1.97, "images": {"charge_switched_uC_per_cm2": [0.0, 5.6, 11.8, 18.4, 25.6, 30.0, 36.0, 41.8, 51.7, 60.7, 68.8, 74.8, 82.5, 88.8, 94.8], "energy_meV_per_formula_unit": [0.0, 3.2, 10.7, 17.4, 17.9, 14.9, 8.7, 4.3, 5.3, 16.3, 26.3, 28.8, 24.3, 17.0, 13.1], "largest_force_left_eV_per_A": 0.04}}, "top": {"r²SCAN+rVV10": {"a_b_c_A": [5.248, 5.089, 5.099], "volume_per_cation_site_A3": 34.05, "by_element": {"Y": {"coordination": 7.0, "bond_A": 2.288, "bader_charge_e": 2.26}, "Zr": {"coordination": 6.3, "bond_A": 2.135, "bader_charge_e": 2.69}, "Ga": {"coordination": 4.1, "bond_A": 1.915, "bader_charge_e": 1.98}, "O": {"coordination": 3.2, "bond_A": 2.131, "bader_charge_e": -1.35}}, "mean_anion_shifts_from_fluorite_A": {"tetragonal_along_a": 0.306, "polar_along_c": -0.139, "antipolar_along_c": 0.126}}, "gap_eV": {"r²SCAN+rVV10": 4.15, "HSE06": 5.25}}}, "across the cation planes": {"motion": "The threefold oxygens go on through a plane of cations, by the Pbcm structure. That moves charge the opposite way to the other two routes.", "barrier_meV_per_formula_unit": {"r²SCAN+rVV10": 118.8, "r²SCAN": 131.2, "PBEsol": 121.9, "LDA": 118.3, "HSE06": 150.5}, "polarisation_uC_per_cm2": {"r²SCAN+rVV10": 68.0, "r²SCAN": 69.2, "PBEsol": 67.5, "LDA": 67.9}, "steepest_slope_as_a_field_there_and_back_MV_per_cm": {"r²SCAN+rVV10": [13.4, 12.7], "r²SCAN": [13.9, 13.5], "PBEsol": [14.0, 13.5], "LDA": [14.7, 14.0]}, "reversed_state's_energy_meV_per_formula_unit": {"r²SCAN+rVV10": 3.1, "r²SCAN": 3.0, "PBEsol": 2.6, "LDA": 2.9}, "r²SCAN+rVV10": {"anions'_mean_travel_against_the_cations_A": 0.73, "effective_charge_of_an_anion_over_that_travel_e": -2.01, "images": {"charge_switched_uC_per_cm2": [0.0, 7.7, 17.9, 31.0, 48.3, 69.6, 87.7, 103.8, 117.3, 128.0, 136.0], "energy_meV_per_formula_unit": [0.0, 7.4, 33.2, 67.8, 101.7, 118.8, 105.3, 73.0, 37.4, 11.2, 3.1], "largest_force_left_eV_per_A": 0.04}}, "top": {"r²SCAN+rVV10": {"a_b_c_A": [5.287, 5.003, 5.013], "volume_per_cation_site_A3": 33.15, "by_element": {"Y": {"coordination": 6.6, "bond_A": 2.273, "bader_charge_e": 2.24}, "Zr": {"coordination": 6.2, "bond_A": 2.13, "bader_charge_e": 2.67}, "Ga": {"coordination": 4.8, "bond_A": 1.939, "bader_charge_e": 1.97}, "O": {"coordination": 3.1, "bond_A": 2.114, "bader_charge_e": -1.34}}, "mean_anion_shifts_from_fluorite_A": {"tetragonal_along_a": 0.372, "polar_along_c": 0.622, "antipolar_along_c": 0.62}}, "gap_eV": {"r²SCAN+rVV10": 3.86, "HSE06": 4.96}}}}, "easiest_uniform_route": {"r²SCAN+rVV10": "by the tetragonal structure", "r²SCAN": "by the tetragonal structure", "HSE06": "by the tetragonal structure"}, "lowest_free_path_found": {"search": "PET-MAD relaxed 14 paths, towards 3 reversed states. The one that was kept, by its r²SCAN+rVV10 top, began as the route by the tetragonal structure, taken as a moving front. It has 2 high summits in PET-MAD, of which r²SCAN+rVV10 refined 1.", "barrier_meV_per_formula_unit": {"r²SCAN+rVV10": 23.1, "r²SCAN": 22.9, "PBEsol": 23.4, "LDA": 20.7, "HSE06": 23.0}, "note": "Its rows of oxygen are in step at its top, as at a saddle of uniform reversal, though a single atom can lead the motion there.", "r²SCAN+rVV10": {"barrier_eV_per_cell": 0.74, "rows_of_oxygen_at_the_top": {"under a fifth of the way": 0, "on their way": 0, "over four fifths of the way": 8}}, "top": {"r²SCAN+rVV10": {"a_b_c_A": [5.234, 5.092, 5.1], "volume_per_cation_site_A3": 33.98, "by_element": {"Y": {"coordination": 7.0, "bond_A": 2.3, "bader_charge_e": 2.26}, "Zr": {"coordination": 6.4, "bond_A": 2.137, "bader_charge_e": 2.69}, "Ga": {"coordination": 4.1, "bond_A": 1.908, "bader_charge_e": 1.98}, "O": {"coordination": 3.2, "bond_A": 2.133, "bader_charge_e": -1.35}}, "mean_anion_shifts_from_fluorite_A": {"tetragonal_along_a": 0.3, "polar_along_c": -0.132, "antipolar_along_c": -0.103}}, "gap_eV": {"r²SCAN+rVV10": 4.2, "HSE06": 5.31}}}, "changes": {"from": "ZrO2, stress-free", "the barrier to uniform reversal by the tetragonal structure, in meV per formula unit": {"r²SCAN+rVV10": -18.3, "r²SCAN": -17.1, "HSE06": -17.2, "methods_agree_on_the_sign": "yes among these, but there is no value in PBEsol and LDA"}, "the barrier to uniform reversal with the layers changing roles, in meV per formula unit": "Not compared, as the two cases' bands pass by different structures halfway.", "the barrier to uniform reversal across the cation planes, in meV per formula unit": {"r²SCAN+rVV10": -10.3, "r²SCAN": -11.2, "PBEsol": -12.9, "LDA": -12.4, "HSE06": -13.3, "methods_agree_on_the_sign": "yes"}, "the barrier on the lowest free path found, in meV per formula unit": {"r²SCAN+rVV10": -19.1, "r²SCAN": -17.9, "PBEsol": -18.2, "LDA": -17.6, "HSE06": -17.9, "methods_agree_on_the_sign": "yes"}, "the polarisation that reverses by the tetragonal structure, in μC/cm²": {"r²SCAN+rVV10": -11.7, "r²SCAN": -11.1, "PBEsol": -10.9, "LDA": -12.5, "methods_agree_on_the_sign": "yes"}, "the polarisation that reverses across the cation planes, in μC/cm²": {"r²SCAN+rVV10": 1.5, "r²SCAN": 1.4, "PBEsol": 1.3, "LDA": 1.8, "methods_agree_on_the_sign": "yes"}}, "r²SCAN+rVV10_structure_at_the_top_by_the_tetragonal_structure": {"cell_A": [[10.467, 0.0, 0.0], [0.0, 10.185, 0.0], [0.0, 0.0, 10.198]], "fractional_positions": {"Y": "0.0026 0.0050 0.0191", "Zr": "0.9929 0.0058 0.5270; 0.9982 0.2406 0.2848; 0.0098 0.2453 0.7731; 0.9881 0.5154 0.0124; 0.9910 0.5082 0.5309; 0.0058 0.7443 0.2782; 0.0097 0.7525 0.7709; 0.2534 0.0068 0.2706; 0.2604 0.0070 0.7710; 0.2676 0.2494 0.0180; 0.2511 0.2558 0.5163; 0.2508 0.5041 0.7820; 0.2401 0.7429 0.0298; 0.2425 0.7421 0.5170; 0.4941 0.9991 0.0243; 0.4869 0.0010 0.5237; 0.5089 0.2464 0.2779; 0.5130 0.2436 0.7778; 0.4910 0.5055 0.0329; 0.4879 0.5016 0.5296; 0.5078 0.7381 0.2780; 0.5081 0.7426 0.7752; 0.7604 0.0014 0.2763; 0.7605 0.0050 0.7782; 0.7458 0.2394 0.0319; 0.7396 0.2458 0.5294; 0.7634 0.4994 0.2747; 0.7546 0.5005 0.7753; 0.7386 0.7452 0.0291; 0.7380 0.7459 0.5268", "Ga": "0.2528 0.4989 0.2729", "O": "0.1463 0.1534 0.1518; 0.1045 0.1173 0.3973; 0.1453 0.1167 0.6418; 0.1258 0.1362 0.8916; 0.1641 0.3641 0.3615; 0.0932 0.3645 0.6319; 0.1537 0.3884 0.9238; 0.1427 0.5869 0.1520; 0.0960 0.6278 0.4110; 0.1449 0.6160 0.6537; 0.1052 0.6335 0.9018; 0.0902 0.8418 0.1261; 0.1665 0.8601 0.3683; 0.0828 0.8543 0.6152; 0.1649 0.8688 0.8743; 0.4009 0.1374 0.1437; 0.3529 0.1223 0.3952; 0.3974 0.1378 0.6439; 0.3680 0.1298 0.8944; 0.3439 0.3928 0.1502; 0.4151 0.3578 0.4114; 0.3374 0.3883 0.6457; 0.4079 0.3759 0.8969; 0.3951 0.6495 0.1355; 0.3471 0.6108 0.3874; 0.3913 0.6384 0.6408; 0.3549 0.6293 0.8934; 0.3268 0.9057 0.1132; 0.4105 0.8791 0.3746; 0.3287 0.8948 0.6186; 0.4178 0.8899 0.8693; 0.6444 0.1106 0.1485; 0.6055 0.1113 0.3987; 0.6431 0.1159 0.6506; 0.6138 0.1131 0.9006; 0.5985 0.3602 0.1294; 0.6682 0.3539 0.3731; 0.5901 0.3624 0.6328; 0.6679 0.3550 0.8789; 0.6440 0.6099 0.1498; 0.6014 0.6072 0.3993; 0.6423 0.6151 0.6492; 0.6031 0.6102 0.8985; 0.5792 0.8505 0.1211; 0.6659 0.8505 0.3676; 0.5794 0.8538 0.6187; 0.6664 0.8538 0.8704; 0.8894 0.1335 0.1558; 0.8570 0.1367 0.4013; 0.8952 0.1377 0.6490; 0.8615 0.1419 0.8962; 0.8702 0.3811 0.1291; 0.9162 0.3933 0.3801; 0.8354 0.3931 0.6231; 0.9176 0.3987 0.8644; 0.8907 0.6341 0.1473; 0.8496 0.6330 0.3971; 0.8913 0.6393 0.6484; 0.8557 0.6328 0.9004; 0.8308 0.8888 0.1231; 0.9181 0.8958 0.3702; 0.8279 0.9000 0.6138; 0.9124 0.8947 0.8591"}}, "notes_on_the_results": {"doubts": ["In PBEsol the band by the tetragonal structure settled on another way than in r²SCAN+rVV10, so its top (25.7 meV per formula unit) isn't counted as this route's barrier.", "In LDA the band by the tetragonal structure settled on another way than in r²SCAN+rVV10, so its top (22.2 meV per formula unit) isn't counted as this route's barrier."]}, "run_times": ["tighter r²SCAN+rVV10 relaxations of the phases in our DFT code, 12 runs (95 atoms): 37 to 164 s each on 8 vCPUs (AMD EPYC, Intel Xeon).", "one route's r²SCAN+rVV10 relaxations and elastic bands in our DFT code, with starts and steps from PET-MAD, 3 runs (95 atoms): 961 to 1,507 s each on 8 vCPUs (AMD EPYC, Intel Xeon).", "a search for paths with PET-MAD, and its r²SCAN+rVV10 saddles in our DFT code, 2 runs (95 atoms): 813 to 1,380 s each on 16 vCPUs (AMD EPYC, Intel Xeon).", "r²SCAN+rVV10 single points in our DFT code, with a search for lower electronic states and Bader charges (95 atoms): 2,592 s on 8 vCPUs (Intel Xeon).", "the phases, bands and saddle relaxed again in r²SCAN, in our DFT code, with steps from PET-MAD (95 atoms): 2,777 s on 8 vCPUs (Intel Xeon).", "tighter r²SCAN relaxations of the phases in our DFT code (95 atoms): 262 s on 8 vCPUs (Intel Xeon).", "r²SCAN single points in our DFT code, with a search for lower electronic states (95 atoms): 565 s on 8 vCPUs (Intel Xeon).", "the phases, bands and saddle relaxed again in PBEsol, in our DFT code, with steps from PET-MAD (95 atoms): 2,063 s on 8 vCPUs (Intel Xeon).", "tighter PBEsol relaxations of the phases in our DFT code (95 atoms): 242 s on 8 vCPUs (Intel Xeon).", "PBEsol single points in our DFT code, with a search for lower electronic states (95 atoms): 167 s on 8 vCPUs (Intel Xeon).", "the phases, bands and saddle relaxed again in LDA, in our DFT code, with steps from PET-MAD (95 atoms): 1,475 s on 8 vCPUs (Intel Xeon).", "tighter LDA relaxations of the phases in our DFT code (95 atoms): 658 s on 8 vCPUs (Intel Xeon).", "LDA single points in our DFT code, with a search for lower electronic states (95 atoms): 121 s on 8 vCPUs (AMD EPYC).", "HSE06 single points in our DFT code, with a search for lower electronic states (95 atoms): 1,444 s on 16 vCPUs (AMD EPYC).", "r²SCAN+rVV10 single points in our DFT code, with a search for lower electronic states and Berry phases (95 atoms): 2,533 s on 8 vCPUs (Intel Xeon).", "r²SCAN single points in our DFT code, with a search for lower electronic states and Berry phases (95 atoms): 3,291 s on 8 vCPUs (Intel Xeon).", "PBEsol single points in our DFT code, with a search for lower electronic states and Berry phases (95 atoms): 501 s on 8 vCPUs (Intel Xeon).", "LDA single points in our DFT code, with a search for lower electronic states and Berry phases (95 atoms): 595 s on 8 vCPUs (Intel Xeon).", "r²SCAN+rVV10 single points in our DFT code, with a search for lower electronic states, 2 runs (95 atoms): 142 to 252 s each on 8 vCPUs (Intel Xeon)."]}